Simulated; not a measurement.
{"formula": "CsSc(SeO3)2", "space_group": "Pnma", "property": "relaxed structure and ground state", "method": {"name": "optB86b-vdW", "program": "VASP 6.6.1", "in_general": "The crystal is relaxed with density functional theory in VASP, a plane-wave PAW code, using optB86b-vdW, a nonlocal van der Waals functional, with spin. DFT starts from a learned potential's guess (PET-MAD or PET-OMat) where that lies near the starting structure, and from the starting structure too where the guess goes far. A few collinear magnetic orders are tried wherever a moment survives, and the relaxation keeps the starting symmetry unless such an order lowers it. All this is at 0 K, for perfectly ordered crystals, without zero-point energy, spin–orbit coupling or a Hubbard U. VASP gives the energies, forces and stresses, and our own optimiser moves the atoms and the cell, with the stress corrected for the finite cutoff."}, "values": {"volume_Å3_per_atom": 17.01, "density_g_per_cm3": 4.21, "formation_energy_eV_per_atom": -1.872, "band_gap_eV": 4.22, "least_direct_gap_eV": 4.23, "magnetic_order": "none"}, "structure": {"cell": {"a": 17.519, "b": 5.656, "c": 6.867}, "sites": [["Cs", "4c", 0.109, 0.25, 0.135], ["Sc", "4c", 0.3715, 0.25, 0.1613], ["Se", "4c", 0.0298, 0.25, 0.6122], ["Se", "4c", 0.2515, 0.25, 0.6109], ["O", "4c", 0.3207, 0.25, 0.4327], ["O", "4c", 0.4312, 0.25, 0.8867], ["O", "8d", 0.0494, 0.0115, 0.762], ["O", "8d", 0.1965, 0.0141, 0.5366]], "relaxed_in": "optB86b-vdW", "starting_structure": "a measured one from the Crystallography Open Database", "before_relaxation": {"space_group": "Pnma", "cell": {"a": 17.48, "b": 5.604, "c": 6.992}, "sites": [["Cs", "4c", 0.1062, 0.25, 0.1306], ["Sc", "4c", 0.3698, 0.25, 0.1471], ["Se", "4c", 0.0311, 0.25, 0.6101], ["Se", "4c", 0.2518, 0.25, 0.5848], ["O", "4c", 0.3151, 0.25, 0.407], ["O", "4c", 0.4344, 0.25, 0.8851], ["O", "8d", 0.0524, 0.0128, 0.7529], ["O", "8d", 0.1965, 0.0184, 0.5241]]}}, "measured": ["Measured at 298 K: a = 17.480 Å, b = 5.604 Å and c = 6.992 Å (Song and Ok, Inorganic Chemistry, 2015; COD 4342921). The relaxed volume is 0.7% smaller. In the measured cell, the relaxed fractional coordinates put every atom within 0.21 Å of its measured place. One Se atom's 3 nearest O in the measured crystal lie at a mean of 1.67 Å, and in the relaxed one the same atoms lie at a mean of 1.72 Å. Either the calculation or the measurement may be at fault, since published coordinates are often much less sure than the cell."], "notes_on_the_results": {"notes": ["Relaxed CsSc(SeO₃)₂: space group Pnma, 40 atoms in the primitive cell, 17.01 Å³ per atom, 4.21 g/cm³", "Neighbours: Cs has 12 O at 3.08 to 3.78 Å and 4 Se (1 at 3.56, 2 at 3.74 and 1 at 3.85 Å) [3 more Se at 4.11 Å]. Sc has 6 O at 2.07 to 2.16 Å [ScO₆ octahedron, angles 85 to 97°]. Se1 has 3 O at 1.73 Å and 1 Cs at 3.56 Å. Se2 has 3 O at 1.72 Å and 2 Cs at 3.74 Å. O1, O2 and O3 have 1 Se at 1.72 to 1.73 Å, 1 Sc at 2.07 to 2.16 Å (Se–O–Sc 118 to 161°) and 2 Cs at 3.08 to 3.39 Å. O4 has 1 Se at 1.72 Å, 1 Sc at 2.09 Å (Se–O–Sc 139°) and 2 Cs at 3.43 and 3.78 Å.", "Formation energy: −1.872 eV per atom, from bcc Cs (space group Im-3m), hcp Sc (space group P6_3/mmc), trigonal Se (space group P3_121) and O₂ molecules.", "Magnetism: no moments survive from a start with parallel spins.", "Band gap (optB86b-vdW): 4.22 eV, indirect, from a point near k = (0, 0.25, 0.2) to Γ. The least direct gap is 4.23 eV, at Γ. Here k is in the reciprocal axes of the conventional cell."]}, "run_times": {"this_calculation": ["The learned potential PET-MAD, first guess at the structure, which DFT may not use (40 atoms): 14 s on 4 vCPUs (AMD EPYC).", "VASP, optB86b-vdW single point, 2 runs (40 atoms): 3.0 min (8 k-points, spin-polarised, light settings) and 6.0 min (40 k-points) on 32 vCPUs.", "The learned potential PET-OMat, finite-difference Hessian to precondition DFT's relaxation (40 atoms): 14 s on 4 vCPUs (AMD EPYC).", "VASP, optB86b-vdW relaxation (40 atoms, 8 k-points, 5 steps): 11 min on 32 vCPUs (Intel Xeon).", "VASP, optB86b-vdW single point with band energies (40 atoms, 16 k-points, bands at 80 k-points): 23 min on 32 vCPUs (AMD EPYC).", "Together these used 23 vCPU-hours."]}}